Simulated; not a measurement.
{"material": "amorphous As₂₇Se₄₃S₃₀", "family": "selector and phase-change alloys", "design": {"base": "Se", "second": "As", "second_percent": 27, "third": "S", "third_percent": 30, "fourth": null, "fourth_percent": 0}, "nominal_atomic_percent": {"As": 27.0, "S": 30.0, "Se": 43.0}, "method": "A learned potential (a NEP) cooled 6 melts of about 100 atoms (starting temperature 1200 K) at 0.7 K/ps, under 0.3 GPa, and another, PET-MAD, annealed them. r²SCAN+rVV10 then relaxed each glass's atoms and volume at 0 K. The melts were cooled under a load, which was chosen to bring six trial glasses near their measured densities. So fast a quench leaves more disorder than a real glass has, and the composition may really crystallise or unmix. VASP then calculated the cells in r²SCAN+rVV10 at one k-point, without spin. A cell counts as relaxed if no force is over 0.15 eV/Å. A learned potential proposes how the ions follow a strain or a field, and directions in which it slides are pinned. That can leave one cell's modulus a fifth too high. The moduli are Voigt's averages, an upper bound. Neighbours are counted within 0.4 Å of the sum of their covalent radii but not across four-membered rings, and their means are over the atoms. The mean bond length averages each kind of bond's median. The formation energy is from the elements' crystals and molecules, whose runs had their own cutoff and k-meshes, with no correction. The electrons' responses are plain r²SCAN's. The spectrum is of independent electrons on a finer mesh, with the empty bands raised by HSE06's shift. Tauc's line is fitted where α is 100,000 to 400,000 per cm. The index is at 1550 nm, from that spectrum alone. The index leaves out the defects' absorption, below the Tauc gap or under 0.25 eV in r²SCAN. A nearly gapless cell's index can be a fifth from the others'.", "check_against_measurements": {"summary": "Against measurements on chalcogenide films and glasses, this method's mean error, and its root-mean-square error in a change, were: density 3% low and 4% (32 cases, and 1 with no value); Young's modulus 14% low and 20% (32 cases); index 7% high and 11% (18 cases); dielectric constant κ 4% high and 24% (8 cases, and 2 with no value); Tauc gap 22% low and 29% (27 cases). Over amorphous materials of all sorts, they were 1% high and 2% for 50 bond lengths, and 1% high and 13% for 53 coordination numbers. Between like materials the Tauc gap did no better than predicting no change. There were too few cases to judge dielectric constant κ. No formation energy or thermal conductivity was compared.", "properties": {"density": {"bar": "met", "least_change_taken_as_resolved": "10%"}, "Young's modulus": {"bar": "missed, with an error in a change of 20%, against a bar of 13% and 44% for predicting no change", "least_change_taken_as_resolved": "22%"}, "refractive index": {"bar": "missed, with an error in a change of 11%, against a bar of 3.5% and 22% for predicting no change", "least_change_taken_as_resolved": "13%"}, "mean bond length": {"bar": "missed, with an error in a change of 2.7% among films, against a bar of 2% and 22% for predicting no change", "least_change_taken_as_resolved": "4%"}, "mean coordination number": {"bar": "missed, with an error in a change of 13% (15% among films), against a bar of 10% and 69% for predicting no change", "least_change_taken_as_resolved": "17%"}}, "failed": {"Tauc gap, between like materials": "an error in a change of 29%, against a bar of 9% and 24% for predicting no change"}}, "remarks": ["Tauc's line is fitted to the cells' mean r²SCAN spectrum of independent electrons, raised by that much, where α is 100,000 to 400,000 cm⁻¹."], "density_g_per_cm3": {"mean": 3.754, "standard_error": 0.031, "cells": 6}, "youngs_modulus_gpa": {"mean": 13.514, "standard_error": 1.134, "cells": 6}, "refractive_index": {"mean": 2.58, "standard_error": 0.016, "cells": 4}, "static_dielectric_constant": {"mean": 8.24, "standard_error": 0.032, "cells": 2}, "tauc_gap_ev": {"mean": 1.703, "standard_error": 0.024, "cells": 4}, "mean_coordination": {"mean": 2.263, "standard_error": 0.004, "cells": 6}, "mean_bond_length_angstrom": {"mean": 2.331, "standard_error": 0.001, "cells": 6}, "formation_energy_ev_per_atom": {"mean": 0.004, "standard_error": 0.004, "cells": 6}, "reuss_lower_bound_on_youngs_modulus_gpa": 10.552, "neighbours": {"As": {"S": {"number": 1.383, "median_distance_angstrom": 2.281}, "Se": {"number": 1.617, "median_distance_angstrom": 2.429}}, "S": {"As": {"number": 1.244, "median_distance_angstrom": 2.281}, "S": {"number": 0.2, "median_distance_angstrom": 2.037}, "Se": {"number": 0.55, "median_distance_angstrom": 2.214}}, "Se": {"As": {"number": 1.016, "median_distance_angstrom": 2.429}, "S": {"number": 0.384, "median_distance_angstrom": 2.214}, "Se": {"number": 0.581, "median_distance_angstrom": 2.355}}}, "spectrum": {"note": "Near and below the gap it includes the defect states that so fast a quench leaves.", "photon_energy_ev": [0.7, 1.2, 1.7, 2.2, 2.7, 3.2, 3.7, 4.2, 4.7], "epsilon_2": [7.468, 0.548, 0.217, 1.217, 3.916, 6.014, 7.144, 7.867, 7.913]}, "notes_on_the_results": {"remarks": ["Cell 2 gave no response to a field. Its gap in r²SCAN is under 0.25 eV, which is too narrow for a finite field.", "Cell 4 gave no response to a field. Its gap in r²SCAN is under 0.25 eV, which is too narrow for a finite field.", "HSE06's highest filled and lowest empty levels at Γ, which may be a defect's, lie 2.14, 0.36, 2.20, 0.10 eV apart in the cells. It puts the six levels on each side of the gap 0.56 eV further apart, on average, than r²SCAN does.", "The cells' own indices are 2.576, 2.579, 2.543, 2.622, and those cells' mean density is 3.723 g/cm³."]}, "run_times": ["melt and quench on a learned NEP in LAMMPS, and an anneal on PET-MAD-S 1.6, 6 runs (97 to 103 atoms): 760 to 1,125 s each on 4 vCPUs (AMD EPYC, Intel Xeon).", "r²SCAN+rVV10 relaxation in VASP, 6 runs (97 to 103 atoms): 479 to 1,387 s each on 16 vCPUs (AMD EPYC, Intel Xeon).", "r²SCAN response to a field in VASP, 2 runs (97 atoms): 937 to 2,087 s each on 16 vCPUs (AMD EPYC, Intel Xeon).", "r²SCAN+rVV10 force constants in VASP, 2 runs (97 atoms): 400 to 455 s each on 16 vCPUs (AMD EPYC, Intel Xeon).", "r²SCAN+rVV10 elastic constants in VASP, 6 runs (97 to 103 atoms): 1,012 to 1,489 s each on 16 vCPUs (AMD EPYC, Intel Xeon).", "HSE06 levels in VASP, 4 runs (97 to 103 atoms): 160 to 1,809 s each on 16 vCPUs (AMD EPYC, Intel Xeon).", "r²SCAN optical spectrum in VASP, 4 runs (97 to 103 atoms): 359 to 665 s each on 16 vCPUs (AMD EPYC, Intel Xeon).", "r²SCAN response to a field in VASP, with no result, 2 runs: 175 to 208 s each on 16 vCPUs (AMD EPYC, Intel Xeon)."]}